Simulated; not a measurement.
{"formula": "NaYbGeO4", "space_group": "Pnma", "property": "relaxed structure and formation energy", "method": {"name": "r²SCAN", "program": "our DFT code", "known_error": "On oxides and halides in our tests, it missed measured formation enthalpies by 0.07 eV per atom and volumes by 1% on average."}, "notes": ["A learned potential took the relaxation's first steps, and DFT finished it. No distortion of lower symmetry was looked for, except any that an order of spins or orbitals brings, so the crystal may be unstable against one.", "The values with spin–orbit coupling rest on a further run, with no atom moved and the spins started along c. All the others leave it out. In our tests on six compounds, our DFT code and VASP differed by 0.01 eV per atom on average in the coupling's effect on the formation energy.", "The hull is built from a list of measured and predicted phases of these elements, in the same method. Most of those were relaxed by a learned potential and then loosely by DFT, which in a few left the potential's cell as it was.", "A label such as O1 counts that element's sites, in the structure's order.", "The formation energy is relative to bcc Na, fcc Yb, diamond Ge and O₂ molecules.", "Our list of phases has no other structure of this formula, so none was compared.", "r²SCAN binds trivalent Yb too weakly, by about 0.6 eV for each Yb atom beyond its usual error, and divalent YbCl₂ by 0.4, in our tests against measurement. It also puts Yb's filled 4f levels too high, which narrows the gap of a compound of divalent Yb or closes it.", "Beside the open 4f shell of trivalent Ce, Eu or Yb, the gap in r²SCAN usually opens at the 4f levels, and was 4 to 8 times too narrow in our tests on five oxides.", "With spin–orbit coupling a gap in r²SCAN is usually too narrow, so it needn't be nearer the real one than the gap without.", "r²SCAN can choose the wrong magnetic order, or give one to a crystal that really has none."], "caution": "Some of these results are doubtful; see the notes after them.", "structure": {"cell": {"a": 11.28, "b": 6.374, "c": 5.22}, "sites": [["Na", "4a", 0, 0, 0], ["Yb", "4c", 0.2233, 0.25, 0.4984], ["Ge", "4c", 0.4031, 0.25, 0.054], ["O", "4c", 0.0477, 0.25, 0.327], ["O", "4c", 0.3903, 0.25, 0.7242], ["O", "8d", 0.1736, 0.5404, 0.7095]], "relaxed_in": "r²SCAN", "before_relaxation": {"source": "a calculated one from the Materials Project", "space_group": "Pnma", "cell": {"a": 11.587, "b": 6.54, "c": 5.42}, "sites": [["Na", "4a", 0, 0, 0], ["Yb", "4c", 0.2258, 0.25, 0.4955], ["Ge", "4c", 0.3996, 0.25, 0.0516], ["O", "4c", 0.0421, 0.25, 0.3221], ["O", "4c", 0.3924, 0.25, 0.7296], ["O", "8d", 0.1693, 0.5405, 0.7045]]}}, "values": {"formation_energy_eV_per_atom": -2.524, "energy_above_hull_meV_per_atom": 0, "cohesive_energy_eV_per_atom": 5.14, "band_gap_eV": 0.86, "gap_is_direct": true, "least_direct_gap_eV": 0.86, "density_g_per_cm3": 5.89, "volume_Å3_per_atom": 13.41, "magnetic_order": "ferromagnetic", "kind_of_order_is_decided_in_this_method": false, "net_moment_μB_per_formula_unit": 1.0, "formation_energy_with_spin_orbit_eV_per_atom": -2.541, "band_gap_with_spin_orbit_eV": 0.66, "dimensions_of_bonding": 3, "is_polar": false, "nearest_neighbours_Å": {"Ge–O": 1.73, "Yb–O": 2.17, "Na–O": 2.33}, "neighbours": {"Na": "6 O (2 at 2.33, 2 at 2.40 and 2 at 2.49 Å) [NaO₆ octahedron, angles 71 to 109°]", "Yb": "6 O at 2.17 to 2.33 Å [YbO₆ octahedron, angles 70 to 113°]", "Ge": "4 O (1 at 1.73, 1 at 1.75 and 2 at 1.79 Å) [GeO₄ tetrahedron, angles 97 to 116°]", "O1": "1 Ge at 1.75 Å, 1 Yb at 2.17 Å and 2 Na at 2.40 Å", "O2": "1 Ge at 1.73 Å, 1 Yb at 2.22 Å and 2 Na at 2.33 Å", "O3": "1 Ge at 1.79 Å, 2 Yb at 2.23 and 2.33 Å and 1 Na at 2.49 Å"}, "shortest_distances_of_other_pairs_Å": {"Na–Ge": 3.03, "Yb–Ge": 3.08, "Na–Na": 3.19, "Na–Yb": 3.5, "Ge–Ge": 3.91}, "lowest_mixture_of_other_formulas": [{"formula": "Na2GeO3", "space_group": "Cmc2_1", "share_of_atoms": 0.429, "formation_energy_eV_per_atom": -1.948, "structure_is_from": "the Materials Project"}, {"formula": "Yb2Ge2O7", "space_group": "Fd-3m", "share_of_atoms": 0.393, "formation_energy_eV_per_atom": -2.673, "structure_is_from": "the Materials Project"}, {"formula": "Yb2O3", "space_group": "Ia-3", "share_of_atoms": 0.179, "formation_energy_eV_per_atom": -3.469, "structure_is_from": "the Materials Project"}], "energy_above_that_mixture_meV_per_atom": -19}, "notes_on_the_results": {"notes": ["The lowest orders that were compared lie within 1 meV per magnetic atom of each other, so in this method the crystal would order only below about 10 K, if at all, unless other pairs of spins couple more strongly.", "Through its 6 O, Na shares edges with 2 Na, 2 Yb and 2 Ge, and corners with 4 Yb and 2 Ge. Through its 6 O, Yb shares edges with 2 Na and 1 Ge, and corners with 4 Na, 4 Yb (Yb–O–Yb 132°) and 4 Ge. Through its 4 O, Ge shares edges with 2 Na and 1 Yb, and corners with 2 Na and 4 Yb.", "The relaxed crystal is itself among the listed phases, one from the Materials Project, and the Materials Project or the COD lists a sample in its space group.", "The magnetic order is undecided, since the lowest states are too close to rank with confidence.", "The band gap is direct, at Γ. Both edges of the gap belong to the minority spin.", "Its band edges weren't searched for again with spin–orbit coupling, so its gap with that may be too wide."]}, "run_times": {"relaxation_and_ground_state": ["The learned potential PET-MAD, first guess at the structure, which DFT may not use (28 atoms): 16 s on 4 vCPUs (AMD EPYC).", "Our DFT code, r²SCAN single point, 2 runs (28 atoms): 36 s (48 k-points, light settings) and 2.5 min (24 k-points, spin-polarised) on 4 vCPUs (AMD EPYC).", "Our DFT code, r²SCAN single point, 23 runs (spin-polarised): from 30 s (28 atoms, 48 k-points, light settings) to 19 min (28 atoms, 144 k-points) on 16 vCPUs (AMD EPYC), summing to 88 min.", "Our DFT code, r²SCAN single point, 2 runs (56 atoms, 72 k-points, spin-polarised): 52 to 58 min each on 32 vCPUs (Intel Xeon).", "Our DFT code, r²SCAN relaxation, 3 runs (28 atoms, spin-polarised): from 87 s (24 k-points, 2 steps) to 8.4 min (48 k-points, 5 steps) on 16 vCPUs (AMD EPYC), summing to 16 min.", "Our DFT code, r²SCAN relaxation (28 atoms, 144 k-points, spin-polarised, 5 steps): 19 min on 32 vCPUs (AMD EPYC).", "Our DFT code, r²SCAN relaxation, with its SCF unconverged (28 atoms, 144 k-points, spin-polarised): 9.8 min on 16 vCPUs (AMD EPYC).", "Our DFT code, r²SCAN single point, with its SCF unconverged, 2 runs (56 atoms, 72 k-points, spin-polarised): 11 to 17 min each on 16 vCPUs (AMD EPYC).", "Our DFT code, r²SCAN single point with band energies, 3 runs (28 atoms, spin-polarised): from 55 s (36 k-points, bands at 16 k-points) to 2.6 min (144 k-points, bands at 88 k-points) on 16 vCPUs (AMD EPYC), summing to 5.5 min.", "Our DFT code, r²SCAN+SOC single point with band energies (28 atoms, 36 k-points, bands at 16 k-points): 5.7 min on 16 vCPUs (AMD EPYC).", "Together these used 110 vCPU-hours."]}}